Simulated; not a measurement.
{"formula": "HgZn3Te4", "space_group": "Pmn2_1", "property": "point defect", "of": {"defect": "Li on Hg's site"}, "method": {"name": "DD-RSH-CAM supercell at one k-point, with the atoms held where r²SCAN+rVV10 left them after a search in PBEsol, and corrected for its size", "program": "VASP 6.6.1, with our DFT code for the band gap and the permittivities, and pydefect 0.10.1 for the correction", "known_error": "Four deep acceptors' levels were 0.4 to 1.2 eV deeper than measured."}, "notes": ["Charges from +1 to −1 were calculated, in a supercell of 48 atoms whose images lie 10.4 Å apart. There, at one mean-value k-point, away from Γ, VASP relaxed eight defect structures with PBEsol, and then, with r²SCAN+rVV10, the best at each charge that the defect held. A relaxation stops, often at its first step in the second functional, once it is predicted to gain under 4 meV more in the first or 8 meV in the second, and that gain is counted. One that runs out of steps may have up to 50 meV left. The size correction (after Kumagai and Oba) uses a static permittivity of 11.6 to 12.3 by axis.", "Only the nearest neighbours are listed, so longer bonds may be left out.", "A shallow level's depth isn't the hybrid's own, since the model takes its mass and permittivity from the study in r²SCAN.", "The remaining notes are on the crystal's structure and ground state.", "Without spin–orbit coupling, a narrow gap in r²SCAN+rVV10 of a compound of Sb, Te, Hg or Tl can be too wide as well as too narrow.", "With spin–orbit coupling a gap in r²SCAN+rVV10 is usually too narrow, so it needn't be nearer the real one than the gap without."], "caution": "Some of these results are doubtful; see the notes after them.", "values": {"host_band_gap_eV": 2.04, "stable_charges": [0, -1], "transition_levels": [{"charges": "0/-1", "above_valence_band_eV": 0.05, "below_conduction_band_eV": 1.99, "kind": "shallow acceptor"}]}, "structure": {"cell": {"a": 8.719, "b": 7.549, "c": 7.193}, "sites": [["Hg", "2a", 0, 0.1658, 0], ["Zn", "2a", 0, 0.8273, 0.4953], ["Zn", "4b", 0.2496, 0.335, 0.4935], ["Te", "2a", 0, 0.1617, 0.3906], ["Te", "2a", 0, 0.8155, 0.8617], ["Te", "4b", 0.2388, 0.6594, 0.3604]], "relaxed_in": "r²SCAN+rVV10", "starting_structure": "a calculated one from the Alexandria database"}, "ground_state": {"method": "r²SCAN+rVV10", "program": "our DFT code", "energy_above_hull_meV_per_atom": 9, "magnetic_order": "none"}, "notes_on_the_results": {"notes": ["VASP then ran DD-RSH-CAM on two of the defect's structures and on the perfect cell, with the atoms held. Those are the states that were stable in r²SCAN or might become so, and the hybrid hasn't tested any other charge. The valence-band top is the perfect cell's highest level, moved by r²SCAN's step from its k-point to the true top, and the gap of 2.0 eV is DD-RSH-CAM's by our DFT code. These values leave out spin–orbit coupling, which narrows the ground state's gap by 0.25 eV. DD-RSH-CAM's share of exact exchange falls from 100% at short range to 12% at long range, which is the inverse of the crystal's electronic permittivity, and is half way between at 0.4 Å.", "As the Fermi level rises through the gap, the defect's charge goes from 0 to −1. (0/−1) is shallow: no deeper state of its hole was found, and a hydrogen-like model with a calculated band mass of 0.51 free-electron masses binds it by roughly 0.049 eV. No positive state was found to be stable in the gap.", "Counting from the valence-band top, the study from r²SCAN+rVV10's energies, in HSE06's gap of 1.6 eV, has (0/−1) shallow, about 0.049 eV from the valence-band top by a hydrogen-like model.", "At a charge of −1, it has 4 Te at 2.72 Å, where Hg had 4 Te at 2.82 Å.", "In DD-RSH-CAM some of the charge is in a band at a charge of 0, so that state is left out.", "These further numbers aren't settled. A state at a charge of 0 isn't counted, since some of the charge is in a band. If it is counted, then by DD-RSH-CAM's own states, at 0 and −1, (0/−1) lies 0.09 eV above the valence-band top. The energy of so spread a hole depends on the cell. At its one k-point, the perfect crystal's highest filled level lies 0.25 eV below the valence-band top, and the hole gains up to 0.19 eV by exchange with itself."]}, "run_times": {"this_property": ["Our DFT code, r²SCAN DFPT permittivity and Born charges with their ground state (16 atoms, 48 k-points, 180-point k-mesh for the density and further k-points of its own for the field's response): 12 s on one H100 GPU.", "Our DFT code, RPA@r²SCAN dielectric matrix at one q-point with its ground state (16 atoms, 2 k-points, 1,975 empty bands, 150 eV screening cutoff): 93 s on 16 vCPUs (AMD EPYC).", "Our DFT code, DD-RSH-CAM single point (16 atoms, 36 k-points): 2.2 min on 32 vCPUs (Intel Xeon).", "Our DFT code, DD-RSH-CAM's screened stand-in single point with band energies (16 atoms, 36 k-points, bands at 2 k-points): 2.9 min on 32 vCPUs (Intel Xeon).", "Our DFT code, r²SCAN single point, 2 runs (16 atoms): 12 s (24 k-points) and 52 s (96 k-points) on 4 vCPUs.", "Our DFT code, r²SCAN single point with band energies (16 atoms, 24 k-points, bands at 54 k-points): 18 s on 16 vCPUs (AMD EPYC).", "Our DFT code, r²SCAN single point with band energies, 2 runs (16 atoms): 21 s (54 k-points, bands at 4 k-points) and 34 s (24 k-points, bands at 9 k-points) on 4 vCPUs.", "Our DFT code, HSE06 single point with band energies (16 atoms, 36 k-points, bands at 2 k-points): 2.8 min on 32 vCPUs (AMD EPYC).", "Our DFT code, r²SCAN DFPT Γ-point phonons, permittivity and Born charges with their ground state (16 atoms, 48 k-points, 180-point k-mesh for the density and further k-points of its own for the field's response): 13 min on 16 vCPUs (Intel Xeon).", "pydefect, finite-size charge corrections, 8 runs: 2 to 3 s each on 4 vCPUs (AMD EPYC), summing to 23 s.", "Its runs, timed or not, include those on the perfect crystal, and the semilocal search for the defect's structures."]}}